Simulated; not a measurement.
{"formula": "MgCl2·H2O", "space_group": "Pnma", "property": "infrared spectrum", "method": {"name": "r²SCAN+rVV10, from the harmonic vibrations at Γ and the Born charges, with the response to a field in r²SCAN", "program": "dft", "known_error": "In our tests of r²SCAN on 200 measured infrared and Raman lines of 41 crystals, half of the frequencies were within 1.6% and nine in ten within 7%, soft ones worst, but no intensity was compared with a measurement."}, "notes": ["By symmetry, the optical modes are 12Ag + 6B1g + 12B2g + 6B3g, seen in Raman spectra alone; 11B1u + 5B2u + 11B3u, seen in infrared spectra alone; and 6Au, seen in neither.", "Only a few kinds of bond are examined in naming a mode's motion, so it may also stretch others.", "The lines are at their harmonic, transverse frequencies. Stability away from Γ wasn't calculated. Intensities are areas, averaged over directions and for a mole of the formula as it's written. A relative one has the largest as 100, and is null where symmetry forbids the line. Brackets give the direction of the field that is absorbed. Only the main shares of the kinetic energy are given.", "Harmonic stretches of bonds to H lie several per cent above the real ones.", "The remaining notes are on the crystal's structure and ground state.", "The gap in r²SCAN+rVV10 is typically 20 to 30% too narrow, by our tests."], "structure": {"cell": {"a": 8.827, "b": 3.61, "c": 11.238}, "sites": [["Mg", "4c", 0.1839, 0.25, 0.0216], ["O", "4c", 0.3357, 0.25, 0.1531], ["H", "4c", 0.3106, 0.25, 0.2373], ["H", "4c", 0.4452, 0.25, 0.1447], ["Cl", "4c", 0.1873, 0.25, 0.4098], ["Cl", "4c", 0.4672, 0.25, 0.627]], "relaxed_in": "r²SCAN+rVV10", "starting_structure": "a measured one from the Crystallography Open Database"}, "values": {"infrared_active_lines": 27, "strongest_line_cm-1": 3617, "its_intensity_km_per_mol": 1301, "total_intensity_km_per_mol": 3682, "highest_polar_longitudinal_frequency_cm-1": 3668, "lines": [{"frequency_cm-1": 33, "symmetry": "Au", "relative_intensity": null, "raman_active": false, "kinetic_energy": "Cl 63%, Mg 23%"}, {"frequency_cm-1": 53, "symmetry": "B1u (∥ c)", "relative_intensity": 0, "raman_active": false, "kinetic_energy": "Cl 62%, Mg 26%"}, {"frequency_cm-1": 53, "symmetry": "Ag", "relative_intensity": null, "raman_active": true, "kinetic_energy": "Cl 66%, O 23%"}, {"frequency_cm-1": 66, "symmetry": "B1g", "relative_intensity": null, "raman_active": true, "kinetic_energy": "O 48%, Cl 38%"}, {"frequency_cm-1": 72, "symmetry": "B3g", "relative_intensity": null, "raman_active": true, "kinetic_energy": "Cl 44%, O 38%, Mg 17%"}, {"frequency_cm-1": 93, "symmetry": "B3u (∥ a)", "relative_intensity": 0, "raman_active": false, "kinetic_energy": "Cl 72%, Mg 22%"}, {"frequency_cm-1": 102, "symmetry": "B2u (∥ b)", "relative_intensity": 3, "raman_active": false, "kinetic_energy": "O 81%", "motion": "shifts H₂O groups"}, {"frequency_cm-1": 103, "symmetry": "Au", "relative_intensity": null, "raman_active": false, "kinetic_energy": "O 85%", "motion": "shifts H₂O groups"}, {"frequency_cm-1": 109, "symmetry": "B3g", "relative_intensity": null, "raman_active": true, "kinetic_energy": "O 60%, Cl 27%", "motion": "shifts H₂O groups"}, {"frequency_cm-1": 113, "symmetry": "B1g", "relative_intensity": null, "raman_active": true, "kinetic_energy": "O 47%, Cl 35%"}, {"frequency_cm-1": 115, "symmetry": "B2g", "relative_intensity": null, "raman_active": true, "kinetic_energy": "Cl 64%, Mg 28%"}, {"frequency_cm-1": 121, "symmetry": "Ag", "relative_intensity": null, "raman_active": true, "kinetic_energy": "Cl 53%, Mg 28%"}, {"frequency_cm-1": 131, "symmetry": "B1u (∥ c)", "relative_intensity": 0, "raman_active": false, "kinetic_energy": "Cl 83%"}, {"frequency_cm-1": 139, "symmetry": "B2g", "relative_intensity": null, "raman_active": true, "kinetic_energy": "Cl 86%"}, {"frequency_cm-1": 142, "symmetry": "B2u (∥ b)", "relative_intensity": 1, "raman_active": false, "kinetic_energy": "Cl 94%"}, {"frequency_cm-1": 144, "symmetry": "Au", "relative_intensity": null, "raman_active": false, "kinetic_energy": "Cl 97%"}, {"frequency_cm-1": 147, "symmetry": "B3u (∥ a)", "relative_intensity": 0, "raman_active": false, "kinetic_energy": "Cl 87%"}, {"frequency_cm-1": 153, "symmetry": "B3g", "relative_intensity": null, "raman_active": true, "kinetic_energy": "Cl 94%"}, {"frequency_cm-1": 155, "symmetry": "B1g", "relative_intensity": null, "raman_active": true, "kinetic_energy": "Cl 91%"}, {"frequency_cm-1": 157, "symmetry": "Ag", "relative_intensity": null, "raman_active": true, "kinetic_energy": "Cl 49%, Mg 28%, O 20%"}, {"frequency_cm-1": 172, "symmetry": "B2g", "relative_intensity": null, "raman_active": true, "kinetic_energy": "Cl 48%, Mg 26%, O 23%"}, {"frequency_cm-1": 173, "symmetry": "B3u (∥ a)", "relative_intensity": 0, "raman_active": false, "kinetic_energy": "O 54%, Cl 22%", "motion": "shifts H₂O groups"}, {"frequency_cm-1": 188, "symmetry": "B2g", "relative_intensity": null, "raman_active": true, "kinetic_energy": "O 41%, Cl 33%, Mg 17%"}, {"frequency_cm-1": 198, "symmetry": "Ag", "relative_intensity": null, "raman_active": true, "kinetic_energy": "Cl 89%"}, {"frequency_cm-1": 212, "symmetry": "B1u (∥ c)", "relative_intensity": 2, "raman_active": false, "kinetic_energy": "Cl 59%, O 23%"}, {"frequency_cm-1": 216, "symmetry": "Ag", "relative_intensity": null, "raman_active": true, "kinetic_energy": "O 52%, Cl 34%", "motion": "shifts H₂O groups"}, {"frequency_cm-1": 218, "symmetry": "B2g", "relative_intensity": null, "raman_active": true, "kinetic_energy": "Cl 60%, O 32%"}, {"frequency_cm-1": 224, "symmetry": "B1u (∥ c)", "relative_intensity": 0, "raman_active": false, "kinetic_energy": "O 40%, Cl 39%"}, {"frequency_cm-1": 225, "symmetry": "B3u (∥ a)", "relative_intensity": 7, "raman_active": false, "kinetic_energy": "Cl 56%, O 28%"}, {"frequency_cm-1": 235, "symmetry": "B2g", "relative_intensity": null, "raman_active": true, "kinetic_energy": "Cl 85%"}, {"frequency_cm-1": 241, "symmetry": "Ag", "relative_intensity": null, "raman_active": true, "kinetic_energy": "Cl 84%"}, {"frequency_cm-1": 243, "symmetry": "B2u (∥ b)", "relative_intensity": 11, "raman_active": false, "kinetic_energy": "Mg 70%, Cl 24%"}, {"frequency_cm-1": 244, "symmetry": "Au", "relative_intensity": null, "raman_active": false, "kinetic_energy": "Mg 68%, Cl 27%"}, {"frequency_cm-1": 246, "symmetry": "B3u (∥ a)", "relative_intensity": 4, "raman_active": false, "kinetic_energy": "Cl 75%, Mg 15%"}, {"frequency_cm-1": 248, "symmetry": "B1g", "relative_intensity": null, "raman_active": true, "kinetic_energy": "Mg 63%, Cl 30%"}, {"frequency_cm-1": 249, "symmetry": "B3g", "relative_intensity": null, "raman_active": true, "kinetic_energy": "Mg 67%, Cl 32%"}, {"frequency_cm-1": 250, "symmetry": "B1u (∥ c)", "relative_intensity": 3, "raman_active": false, "kinetic_energy": "Cl 73%, O 16%"}, {"frequency_cm-1": 299, "symmetry": "Au", "relative_intensity": null, "raman_active": false, "kinetic_energy": "H 94%", "motion": "turns H₂O groups"}, {"frequency_cm-1": 302, "symmetry": "B3g", "relative_intensity": null, "raman_active": true, "kinetic_energy": "H 97%", "motion": "turns H₂O groups"}, {"frequency_cm-1": 303, "symmetry": "B2u (∥ b)", "relative_intensity": 28, "raman_active": false, "kinetic_energy": "H 91%", "motion": "turns H₂O groups"}, {"frequency_cm-1": 306, "symmetry": "Ag", "relative_intensity": null, "raman_active": true, "kinetic_energy": "Mg 72%, Cl 23%"}, {"frequency_cm-1": 306, "symmetry": "B1g", "relative_intensity": null, "raman_active": true, "kinetic_energy": "H 91%", "motion": "turns H₂O groups"}, {"frequency_cm-1": 310, "symmetry": "B1u (∥ c)", "relative_intensity": 5, "raman_active": false, "kinetic_energy": "Mg 73%, Cl 20%"}, {"frequency_cm-1": 313, "symmetry": "B2g", "relative_intensity": null, "raman_active": true, "kinetic_energy": "Mg 69%, Cl 22%"}, {"frequency_cm-1": 327, "symmetry": "B3u (∥ a)", "relative_intensity": 4, "raman_active": false, "kinetic_energy": "Mg 62%, Cl 22%"}, {"frequency_cm-1": 396, "symmetry": "B2u (∥ b)", "relative_intensity": 1, "raman_active": false, "kinetic_energy": "H 99%", "motion": "turns H₂O groups"}, {"frequency_cm-1": 402, "symmetry": "B3g", "relative_intensity": null, "raman_active": true, "kinetic_energy": "H 97%", "motion": "turns H₂O groups"}, {"frequency_cm-1": 404, "symmetry": "Au", "relative_intensity": null, "raman_active": false, "kinetic_energy": "H 99%", "motion": "turns H₂O groups"}, {"frequency_cm-1": 406, "symmetry": "B1g", "relative_intensity": null, "raman_active": true, "kinetic_energy": "H 100%", "motion": "turns H₂O groups"}, {"frequency_cm-1": 467, "symmetry": "B1u (∥ c)", "relative_intensity": 4, "raman_active": false, "kinetic_energy": "O 50%, Mg 43%", "motion": "shifts H₂O groups"}, {"frequency_cm-1": 470, "symmetry": "Ag", "relative_intensity": null, "raman_active": true, "kinetic_energy": "O 50%, Mg 43%", "motion": "shifts H₂O groups"}, {"frequency_cm-1": 472, "symmetry": "B2g", "relative_intensity": null, "raman_active": true, "kinetic_energy": "O 49%, Mg 43%", "motion": "shifts H₂O groups"}, {"frequency_cm-1": 476, "symmetry": "B3u (∥ a)", "relative_intensity": 3, "raman_active": false, "kinetic_energy": "Mg 48%, O 42%", "motion": "stretches Mg–O"}, {"frequency_cm-1": 604, "symmetry": "B1u (∥ c)", "relative_intensity": 8, "raman_active": false, "kinetic_energy": "H 85%", "motion": "turns H₂O groups"}, {"frequency_cm-1": 624, "symmetry": "Ag", "relative_intensity": null, "raman_active": true, "kinetic_energy": "H 85%", "motion": "turns H₂O groups"}, {"frequency_cm-1": 630, "symmetry": "B3u (∥ a)", "relative_intensity": 9, "raman_active": false, "kinetic_energy": "H 83%", "motion": "turns H₂O groups"}, {"frequency_cm-1": 643, "symmetry": "B2g", "relative_intensity": null, "raman_active": true, "kinetic_energy": "H 85%", "motion": "turns H₂O groups"}, {"frequency_cm-1": 1609, "symmetry": "B3u (∥ a)", "relative_intensity": 4, "raman_active": false, "kinetic_energy": "H 93%", "motion": "bends H₂O groups"}, {"frequency_cm-1": 1614, "symmetry": "Ag", "relative_intensity": null, "raman_active": true, "kinetic_energy": "H 93%", "motion": "bends H₂O groups"}, {"frequency_cm-1": 1619, "symmetry": "B1u (∥ c)", "relative_intensity": 6, "raman_active": false, "kinetic_energy": "H 93%", "motion": "bends H₂O groups"}, {"frequency_cm-1": 1628, "symmetry": "B2g", "relative_intensity": null, "raman_active": true, "kinetic_energy": "H 93%", "motion": "bends H₂O groups"}, {"frequency_cm-1": 3563, "symmetry": "B1u (∥ c)", "relative_intensity": 42, "raman_active": false, "kinetic_energy": "H 96%", "motion": "stretches O–H symmetrically"}, {"frequency_cm-1": 3570, "symmetry": "Ag", "relative_intensity": null, "raman_active": true, "kinetic_energy": "H 96%", "motion": "stretches O–H symmetrically"}, {"frequency_cm-1": 3575, "symmetry": "B2g", "relative_intensity": null, "raman_active": true, "kinetic_energy": "H 96%", "motion": "stretches O–H symmetrically"}, {"frequency_cm-1": 3588, "symmetry": "B3u (∥ a)", "relative_intensity": 0, "raman_active": false, "kinetic_energy": "H 95%", "motion": "stretches O–H"}, {"frequency_cm-1": 3615, "symmetry": "Ag", "relative_intensity": null, "raman_active": true, "kinetic_energy": "H 93%", "motion": "stretches O–H antisymmetrically"}, {"frequency_cm-1": 3617, "symmetry": "B3u (∥ a)", "relative_intensity": 100, "raman_active": false, "kinetic_energy": "H 93%", "motion": "stretches O–H"}, {"frequency_cm-1": 3650, "symmetry": "B1u (∥ c)", "relative_intensity": 37, "raman_active": false, "kinetic_energy": "H 93%", "motion": "stretches O–H antisymmetrically"}, {"frequency_cm-1": 3659, "symmetry": "B2g", "relative_intensity": null, "raman_active": true, "kinetic_energy": "H 92%", "motion": "stretches O–H antisymmetrically"}]}, "ground_state": {"method": "r²SCAN+rVV10", "program": "dft", "energy_above_hull_meV_per_atom": 0, "magnetic_order": "none"}, "notes_on_the_results": {"notes": ["The Born charges, as means over directions and each element's atoms, are 2.06 for Mg, −1.15 for O, 0.60 for H and −1.05 for Cl. A line's dipole needn't follow from the mean Born charges, since their principal values run from −1.42 to −0.79 for O and from 0.34 to 1.12 for H."]}, "run_times": {"this_property": ["r²SCAN+rVV10 finite-difference Γ-point phonons with their ground state (24 atoms, 32 k-points): 1.7 min on 16 vCPUs (AMD EPYC).", "r²SCAN DFPT permittivity and Born charges with their ground state (24 atoms, 32 k-points, further k-points of its own for the field's response): 19 s on 16 vCPUs (AMD EPYC).", "Together these used 33 vCPU-minutes."]}}